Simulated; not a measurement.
{"subject": "a clean grain boundary", "material": "Cu (fcc)", "boundary": "Σ61 (650)[001] symmetric tilt boundary", "method": "Plane-wave PAW DFT in our DFT code, at 0 K, without vibrations or spin–orbit coupling. The cell is a periodic bicrystal of 218 atoms, with two equivalent boundaries about 13 Å apart. r²SCAN relaxed its atoms (to 0.01 eV/Å, from a shaken start in place of the program's test for saddles) and its third vector, with the other two held at r²SCAN's bulk lattice. The boundary's energy is the bicrystal's excess over the perfect crystal, on the same k-points in the plane. The work of separation is the energy to part one boundary into two faces in the same repeat, so it has no plastic work and no larger reconstruction. The faces are as the cut leaves them, and may keep part of the boundary. r²SCAN relaxed the faces on a coarser mesh, and their energy is on the bicrystal's. The values in PBEsol and RPBE are single points on r²SCAN's structures, scaled evenly to each method's own bulk volume. The bicrystal's mesh has 32 k-points, a Gaussian smearing of 0.15 eV is extrapolated to none, and the smooth cutoff's middle is 450 eV in r²SCAN, 450 eV in PBEsol and 450 eV in RPBE. The search for lower electronic states was on for these energies.", "search": "Potentials only proposed the structures. 5,624 trials, many with annealing, varied the grains' slide and the boundary's number of atoms, in repeats of up to 2 coincidence cells. Most ran on the learned potential NEP89, and the learned potential PET-MAD ranked the best. The first two searches, which were independent, ended on the same energy. r²SCAN relaxed 6 candidates, and this is the lowest that ended soundly, or the simplest within 0.003 J/m² plus 0.7% of it. The cut is the weakest that the potential found among 130 flat and wavy ones, with the two weakest compared in r²SCAN.", "lab_check": "This sort missed its lab check, of clean boundaries in metals. The median of three of our higher-energy boundaries stood for a polycrystal. The energies were measured hot, and ours are at 0 K. Works of separation are unchecked.", "our_tests": "These are of samples from all our crystals. Of 62 boundaries searched again, about three times as long and from other seeds, 4 fell by 3 to 5% in energy and no other by over 1%. In 30, grains 1.7 times as thick changed the energy by 1.3% on average (at most 6.5%), and the excess volume by 0.03 Å (10% of its mean). Relaxing 13 again, with no symmetry and the program's own tolerances and test for saddles, left 12 within 0.5%, while one grain of the other transformed. On six, VASP's r²SCAN was within 3% of our DFT code's in the work of separation, and in the energy within 4%, or 0.003 J/m² for a twin of 0.02.", "doubts": ["Some of these results are doubtful; see the notes after them."], "geometry": {"relation": "The upper grain is the lower one turned by 180° about the boundary's normal.", "disorientation_deg": 10.4, "lower_grain's_directions": {"x": "[001]", "y": "[5-60]"}, "r²SCAN_lattice_constants_A": [3.576, 3.576, 3.576], "in_series": ["symmetric tilt about [001], at 79.6° (the tilt angle, which is 0° on (100))"]}, "work_of_separation_J_m2": {"r²SCAN": 3.31, "PBEsol": 3.48, "RPBE": 2.36}, "r²SCAN_form": {"about": "A bond joins atoms within 3.05 Å. An atom is disturbed if its nearest shells, of twelve or more atoms, lie, as a root mean square, over a tenth of the shortest bond from their places in either grain. A hole's radius is the distance from its middle to the nearest nucleus. Counts are for one boundary.", "excess_volume_A3_per_A2": 0.11, "repeat_in_coincidence_cells": 2, "repeat's_area_A2": 99.9, "the_boundary's_plane_is": "a mirror", "disturbed_atoms_per_nm2": 20.0, "net_bonds_missing_per_nm2": 4.0, "bonds_cut_in_separation_per_nm2": 64.1, "shortest_distances_A": {"bicrystal": {"Cu–Cu": 2.3}, "bulk": {"Cu–Cu": 2.53}}, "roomiest_hole's_radius_A": {"bicrystal": 2.02, "bulk": 1.79}}, "r²SCAN_sites": {"about": "The 12 most disturbed of the boundary's unlike sites, and then the bulk's.", "columns": ["element", "height_over_the_boundary_A", "in_each_repeat", "bonds", "shortest_bond_A", "mean_bond_A", "voronoi_volume_A3", "bader_charge_e"], "rows": [["Cu", 0.0, 1, 11, 2.3, 2.48, 11.0, -0.07], ["Cu", 0.0, 1, 13, 2.39, 2.68, 13.2, 0.07], ["Cu", 0.0, 1, 13, 2.39, 2.69, 13.2, 0.07], ["Cu", 1.18, 2, 11, 2.36, 2.48, 11.2, -0.03], ["Cu", 1.18, 2, 11, 2.36, 2.48, 11.3, -0.03], ["Cu", 1.94, 2, 11, 2.38, 2.53, 11.9, -0.01], ["Cu", 2.3, 2, 10, 2.3, 2.44, 11.0, -0.04], ["Cu", 0.0, 1, 11, 2.46, 2.51, 11.9, 0.02], ["Cu", 1.3, 2, 13, 2.55, 2.65, 12.8, 0.04], ["Cu", 2.9, 2, 12, 2.38, 2.58, 11.9, 0.02], ["Cu", 2.93, 2, 12, 2.38, 2.58, 11.9, 0.02], ["Cu", 0.0, 1, 12, 2.55, 2.58, 12.1, 0.0], ["Cu", "bulk", null, 12, 2.53, 2.53, 11.4, 0.0]]}, "r²SCAN_other_forms": [{"repeat_in_coincidence_cells": 1, "boundary_energy_J_m2": 0.53, "excess_volume_A3_per_A2": 0.09}, {"repeat_in_coincidence_cells": 1, "boundary_energy_J_m2": 0.532, "excess_volume_A3_per_A2": 0.12}], "r²SCAN_structure": {"about": "The relaxed bicrystal, in Cartesian Å. One boundary lies at z = 12.58, and the other at about 0.", "cell": [[7.151, 0.0, 0.0], [1.788, 13.963, 0.0], [0.0, 0.0, 25.165]], "atoms": ["Cu 7.15 10.51 0.00", "Cu 7.15 13.10 0.00", "Cu 5.36 1.71 0.00", "Cu 5.36 4.32 0.00", "Cu 5.75 6.93 0.00", "Cu 3.58 7.94 0.00", "Cu 3.58 13.11 0.00", "Cu 1.79 1.71 0.00", "Cu 1.79 4.32 0.00", "Cu 1.41 6.93 0.00", "Cu 3.58 10.58 0.00", "Cu 1.82 9.28 1.18", "Cu 5.34 9.28 1.18", "Cu 5.37 11.81 1.25", "Cu 1.78 11.81 1.25", "Cu 3.58 0.40 1.26", "Cu 7.15 0.39 1.26", "Cu 3.58 2.99 1.26", "Cu 7.15 2.95 1.26", "Cu 3.57 5.64 1.30", "Cu 7.16 5.45 1.41", "Cu 7.16 7.95 1.94", "Cu 3.57 7.99 2.30", "Cu 7.15 10.47 2.46", "Cu 3.58 10.51 2.48", "Cu 3.58 13.02 2.51", "Cu 1.79 1.60 2.51", "Cu 7.15 13.02 2.51", "Cu 5.36 1.60 2.52", "Cu 1.81 4.14 2.57", "Cu 5.34 4.14 2.57", "Cu 5.41 6.61 2.90", "Cu 1.75 6.61 2.93", "Cu 1.77 9.12 3.59", "Cu 5.38 9.12 3.60", "Cu 5.37 11.66 3.76", "Cu 1.78 11.66 3.76", "Cu 7.15 0.23 3.77", "Cu 3.58 0.23 3.77", "Cu 7.15 2.76 3.79", "Cu 3.58 2.77 3.80", "Cu 3.58 5.31 3.96", "Cu 7.15 5.25 3.99", "Cu 7.16 7.75 4.51", "Cu 3.57 7.76 4.66", "Cu 3.58 10.28 4.95", "Cu 7.15 10.28 4.95", "Cu 3.58 12.81 5.03", "Cu 7.15 12.81 5.03", "Cu 1.79 1.38 5.04", "Cu 5.36 1.38 5.04", "Cu 1.80 3.91 5.12", "Cu 5.35 3.91 5.12", "Cu 5.38 6.40 5.47", "Cu 1.77 6.41 5.52", "Cu 1.78 8.91 6.06", "Cu 5.37 8.89 6.07", "Cu 5.36 11.43 6.26", "Cu 1.79 11.43 6.27", "Cu 3.58 0.00 6.29", "Cu 0.00 0.00 6.29", "Cu 7.15 2.54 6.32", "Cu 3.58 2.53 6.32", "Cu 3.57 5.07 6.51", "Cu 7.16 5.05 6.52", "Cu 7.17 7.56 7.06", "Cu 3.56 7.56 7.12", "Cu 3.59 10.05 7.46", "Cu 7.14 10.05 7.47", "Cu 3.58 12.58 7.54", "Cu 7.15 12.58 7.55", "Cu 1.79 1.15 7.55", "Cu 5.36 1.15 7.56", "Cu 1.79 3.69 7.63", "Cu 5.36 3.69 7.63", "Cu 5.37 6.20 7.93", "Cu 1.78 6.22 8.07", "Cu 1.79 8.71 8.59", "Cu 5.36 8.65 8.63", "Cu 5.36 11.20 8.78", "Cu 1.79 11.20 8.79", "Cu 5.36 13.74 8.81", "Cu 1.79 13.74 8.81", "Cu 7.16 2.31 8.82", "Cu 3.57 2.31 8.83", "Cu 3.56 4.85 8.98", "Cu 7.17 4.84 8.99", "Cu 7.19 7.35 9.66", "Cu 3.53 7.35 9.68", "Cu 3.60 9.82 10.01", "Cu 7.13 9.82 10.02", "Cu 3.58 12.36 10.07", "Cu 7.15 12.37 10.07", "Cu 1.79 0.95 10.07", "Cu 5.36 0.94 10.07", "Cu 5.36 3.45 10.10", "Cu 1.79 3.50 10.12", "Cu 5.36 5.97 10.28", "Cu 1.78 6.02 10.64", "Cu 1.78 8.51 11.18", "Cu 5.37 8.32 11.28", "Cu 1.79 11.02 11.32", "Cu 1.79 13.57 11.33", "Cu 5.36 13.56 11.33", "Cu 5.36 10.98 11.33", "Cu 7.16 2.15 11.33", "Cu 3.57 2.15 11.33", "Cu 3.60 4.69 11.40", "Cu 7.12 4.68 11.40", "Cu 1.79 3.45 12.58", "Cu 1.79 0.86 12.58", "Cu 3.58 12.25 12.58", "Cu 3.58 9.64 12.58", "Cu 3.19 7.04 12.58", "Cu 5.36 6.02 12.58", "Cu 5.36 0.85 12.58", "Cu 7.15 12.25 12.58", "Cu 7.15 9.65 12.58", "Cu 7.53 7.04 12.58", "Cu 5.36 3.38 12.58", "Cu 7.12 4.68 13.76", "Cu 3.60 4.69 13.76", "Cu 3.57 2.15 13.83", "Cu 7.16 2.15 13.83", "Cu 5.36 13.56 13.84", "Cu 1.79 13.57 13.84", "Cu 5.36 10.98 13.84", "Cu 1.79 11.02 13.85", "Cu 5.37 8.32 13.88", "Cu 1.78 8.51 13.99", "Cu 1.78 6.02 14.52", "Cu 5.36 5.97 14.88", "Cu 1.79 3.50 15.04", "Cu 5.36 3.45 15.06", "Cu 5.36 0.94 15.09", "Cu 7.15 12.37 15.10", "Cu 1.79 0.95 15.10", "Cu 3.58 12.36 15.10", "Cu 7.13 9.82 15.15", "Cu 3.60 9.82 15.15", "Cu 3.53 7.35 15.49", "Cu 7.19 7.35 15.51", "Cu 7.17 4.84 16.18", "Cu 3.56 4.85 16.18", "Cu 3.57 2.31 16.34", "Cu 7.16 2.31 16.34", "Cu 1.79 13.74 16.36", "Cu 5.36 13.74 16.36", "Cu 1.79 11.20 16.38", "Cu 5.36 11.20 16.38", "Cu 5.36 8.65 16.54", "Cu 1.79 8.71 16.58", "Cu 1.78 6.22 17.10", "Cu 5.37 6.20 17.24", "Cu 5.36 3.69 17.53", "Cu 1.79 3.69 17.54", "Cu 5.36 1.15 17.61", "Cu 1.79 1.15 17.61", "Cu 7.15 12.58 17.62", "Cu 3.58 12.58 17.62", "Cu 7.14 10.05 17.70", "Cu 3.59 10.05 17.70", "Cu 3.56 7.56 18.05", "Cu 7.17 7.56 18.10", "Cu 7.16 5.05 18.65", "Cu 3.57 5.07 18.66", "Cu 3.58 2.53 18.85", "Cu 7.15 2.54 18.85", "Cu 3.58 0.00 18.87", "Cu 0.00 0.00 18.87", "Cu 1.79 11.43 18.90", "Cu 5.36 11.43 18.90", "Cu 5.37 8.89 19.09", "Cu 1.78 8.91 19.10", "Cu 1.77 6.41 19.65", "Cu 5.38 6.40 19.70", "Cu 5.35 3.91 20.05", "Cu 1.80 3.91 20.05", "Cu 5.36 1.38 20.13", "Cu 1.79 1.38 20.13", "Cu 7.15 12.81 20.13", "Cu 3.58 12.81 20.14", "Cu 7.15 10.28 20.21", "Cu 3.58 10.28 20.21", "Cu 3.57 7.76 20.51", "Cu 7.16 7.75 20.65", "Cu 7.15 5.25 21.17", "Cu 3.58 5.31 21.21", "Cu 3.58 2.77 21.37", "Cu 7.15 2.76 21.37", "Cu 3.58 0.23 21.39", "Cu 7.15 0.23 21.39", "Cu 1.78 11.66 21.41", "Cu 5.37 11.66 21.41", "Cu 5.38 9.12 21.57", "Cu 1.77 9.12 21.57", "Cu 1.75 6.61 22.24", "Cu 5.41 6.61 22.26", "Cu 5.34 4.14 22.60", "Cu 1.81 4.14 22.60", "Cu 5.36 1.60 22.65", "Cu 7.15 13.02 22.65", "Cu 1.79 1.60 22.65", "Cu 3.58 13.02 22.65", "Cu 3.58 10.51 22.68", "Cu 7.15 10.47 22.70", "Cu 3.57 7.99 22.86", "Cu 7.16 7.95 23.23", "Cu 7.16 5.45 23.76", "Cu 3.57 5.64 23.87", "Cu 7.15 2.95 23.90", "Cu 3.58 2.99 23.91", "Cu 7.15 0.39 23.91", "Cu 3.58 0.40 23.91", "Cu 1.78 11.81 23.92", "Cu 5.37 11.81 23.92", "Cu 5.34 9.28 23.98", "Cu 1.82 9.28 23.99"]}, "notes_on_the_results": {"doubts": ["Few or none of the search's random starts led straight to this form, so a lower one may well exist.", "The grains are distorted even in their middles (an atom's neighbours lie up to 0.20 Å from their places), so the two boundaries interact. ", "Its other forms may differ from it only in their grains' thickness."]}, "run_times": ["search for the boundary's low forms, on the learned potential NEP89 (in LAMMPS) and the learned potential PET-MAD, 4 runs: 1,054 to 1,666 s each on 16 vCPUs (AMD EPYC, Intel Xeon).", "r²SCAN relaxation of the bulk, in our DFT code (1 atoms): 13 s on 16 vCPUs (AMD EPYC).", "r²SCAN relaxation of one form of the boundary, with single points of it and of the perfect crystal, in our DFT code, 3 runs (198 to 218 atoms): 319 to 551 s each on 32 vCPUs (AMD EPYC).", "r²SCAN relaxation of one form of the boundary, with single points of it and of the perfect crystal, in our DFT code, 3 runs (100 to 110 atoms): 336 to 790 s each on 16 vCPUs (AMD EPYC, Intel Xeon).", "r²SCAN single points of the bicrystal and the perfect crystal, in our DFT code, 3 runs (108 to 218 atoms): 1,285 to 2,041 s each on 32 vCPUs (AMD EPYC, Intel Xeon).", "search for the weakest cut, on the learned potential PET-MAD (218 atoms): 219 s on 16 vCPUs (AMD EPYC).", "r²SCAN relaxation and single point of the cleaved cell, in our DFT code, 2 runs (218 atoms): 3,633 to 5,158 s each on 32 vCPUs (AMD EPYC).", "PBEsol relaxation of the bulk, in our DFT code (1 atoms): 12 s on 16 vCPUs (AMD EPYC).", "PBEsol single points of the bicrystal and the perfect crystal, in our DFT code (218 atoms): 1,108 s on 32 vCPUs (Intel Xeon).", "PBEsol single point of the cleaved cell, in our DFT code (218 atoms): 1,140 s on 32 vCPUs (Intel Xeon).", "RPBE relaxation of the bulk, in our DFT code (1 atoms): 13 s on 16 vCPUs (AMD EPYC).", "RPBE single points of the bicrystal and the perfect crystal, in our DFT code (218 atoms): 1,314 s on 32 vCPUs (AMD EPYC).", "RPBE single point of the cleaved cell, in our DFT code (218 atoms): 3,663 s on 32 vCPUs (Intel Xeon)."]}